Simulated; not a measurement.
{"formula": "Sc3Pt3Zn", "space_group": "Cmcm", "property": "optical response and colour of a metal", "method": {"name": "r²SCAN", "program": "dft", "known_error": "In our tests on 21 metals, its reflectance near 633 nm missed the measured one by 4 percentage points in the median, but by 19 to 28 in copper, TiN and AuAl₂, and in an earlier test by 38 in VN."}, "notes": ["The spectrum is that of independent particles, without local fields or spin–orbit coupling. The free electrons' damping isn't calculated, but taken as 0.1 eV. The transitions between bands are smeared by 0.1 eV, and their lifetimes, which would smooth peaks and dips, are left out.", "A reflectance is a flat surface's at normal incidence, and the colour is that of its mirror reflection in daylight. They and ε are means over polarisations. The film is free-standing and has that mean ε, and the sunlight is AM1.5G. The sphere is far smaller than the wavelength, and a value for a range is a mean over photon energy. The dip is the lowest clear local minimum from 390 to 750 nm, and its place is only rough.", "The lowest plasmon is taken as the first energy at which ε₁ rises through zero with an ε₂ under 2, or under 5 if that zero is sharp. The strongest peak of energy loss can lie far higher. Over 8 eV ε₁ often grazes zero, so the plasmon can be many eV wide, and another zero could have counted. Its energy hasn't been tested against measurement."], "structure": {"cell": {"a": 4.09, "b": 9.72, "c": 12.961}, "sites": [["Sc", "4c", 0, 0.0392, 0.25], ["Sc", "8f", 0, 0.3089, 0.1083], ["Pt", "4c", 0, 0.7698, 0.25], ["Pt", "8f", 0, 0.4036, 0.59], ["Zn", "4a", 0, 0, 0]], "relaxed_in": "r²SCAN", "starting_structure": "a calculated one from the Alexandria database"}, "values": {"unscreened_plasma_energy_of_free_electrons_eV": 3.48, "least_unscreened_plasma_energy_over_polarisations_eV": 2.04, "polarisation_of_plasmon_and_onset": "along a", "lowest_plasmon_eV": 12.43, "interband_onset_eV": null, "reflectance_percent": {"450 nm": 40, "550 nm": 51, "633 nm": 57, "650 nm": 58}, "permittivity_at_633_nm": {"ε1": -4.2, "ε2": 14}, "dip_in_reflectance": {"wavelength_nm": 420, "reflectance_percent": 39}, "interband_ε2": {"0.5 eV": 54, "0.75 eV": 47, "1 eV": 43, "1.25 eV": 33, "1.5 eV": 24, "2 eV": 14, "3 eV": 10, "5 eV": 9.2}, "plasmonic_quality_−ε1/ε2_at_633_nm": 0.29, "colour_CIELAB": {"L*": 77, "a*": 2, "b*": 11, "C*": 11}, "sunlight_absorbed_by_an_opaque_piece_percent": 41, "daylight_through_a_10_nm_film_percent": 33, "width_of_hyperbolic_range_eV": 0.0, "absorption_of_a_small_sphere_in_water_um2_per_um3": {"400 to 700 nm": 21, "700 to 1350 nm": 4.9}, "mean_interband_ε2_from_800_to_2500_nm": 40}, "ground_state": {"method": "r²SCAN", "program": "dft", "energy_above_hull_meV_per_atom": 77, "magnetic_order": "none"}, "notes_on_the_results": {"notes": ["The free electrons' plasma energy is 3.48 eV (5.2 along a, 2.0 along b and 2.3 along c). The plasmon is given for light polarised along a, where the crystal conducts best. That polarisation's ε₁ first rises through zero at 2.61 eV, but with an ε₂ of 7.0 that is too damped to count as a plasmon. The lowest zero that is sharp, or has little loss, is the plasmon at 12.43 eV.", "For light polarised along a, the ε₂ of the transitions between bands is already over 1 at 0.3 eV, the lowest energy that is looked at, so no onset is given. A clear window, in which it stays under 1 just above the plasmon, is looked for only where the plasmon lies under 5 eV.", "At 633 nm, by axis, ε is −8.5 + 10i along a, −0.63 + 16i along b and −3.5 + 18i along c. Depending on the polarisation, it reflects 64% along a, 50% along b and 56% along c, a contrast of 14 points.", "The absorption of a small sphere of it in water has no strong, clear peak between 0.5 and 5 eV, but rises to 58 μm² per μm³ by 5 eV. The sphere's plasmon needs ε₁ near −3.5 and a small ε₂.", "From 2.02 eV to 3.04 eV, ε₁ is negative for one polarisation and positive for another, and that is the widest of several such stretches. But to count as hyperbolic it has to be larger in size than ε₂ in both, and no such range is 0.05 eV wide. Within that stretch it comes nearest at 2.49 eV, where ε is −0.52 + 6.8i along a, 1.5 + 12i along b and −1.7 + 14i along c."]}, "run_times": {"this_property": ["r²SCAN single point with independent-particle optics (14 atoms, 288 k-points, 144-point k-mesh for the optics, 238 bands, k·p interpolation between the k-points): 81 s on 16 vCPUs (Intel Xeon)."]}}